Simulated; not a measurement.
{"formula": "Ba2GeTe4", "space_group": "Ama2", "property": "effective masses", "method": {"name": "r²SCAN+rVV10 without spin–orbit coupling or phonons, as the bare bands' conductivity masses, averaged over each edge's carriers at 300 K", "program": "The DFT code and BoltzTraP2 26.3.1", "known_error": "In our tests against HSE06 with spin–orbit coupling, r²SCAN's mean masses were 8% off for the electrons of 12 semiconductors and 13% off for the holes of nine, which were mostly too light."}, "notes": ["A carrier's mass is the harmonic mean over directions.", "The distance to the next band is the least at one k-point, among the states within 0.1 eV of the edge.", "Spin–orbit coupling on its heavy atoms can change the masses markedly.", "Coordinates of k are in the reciprocal axes of the conventional cell.", "The remaining notes are on the crystal's structure and ground state.", "Without spin–orbit coupling, a narrow gap in r²SCAN+rVV10 of a compound of Sb, Te, Hg or Tl can be too wide as well as too narrow.", "With spin–orbit coupling a gap in r²SCAN+rVV10 is usually too narrow, so it needn't be nearer the real one than the gap without."], "values": {"electron_mass_mₑ": 0.35, "electron_masses_by_direction_mₑ": {"along c": 0.29, "along a": 0.34, "along b": 0.44}, "electron_density_of_states_mass_mₑ": 0.34, "effective_density_of_conduction_states_at_300_K_per_cm3": 5e+18, "conduction_bottom_at": "zone-boundary point k = (0, 1, 0)", "distance_to_the_next_conduction_band_eV": 0.84, "hole_mass_mₑ": 0.97, "hole_masses_by_direction_mₑ": {"along b": 0.59, "along c": 1.1, "along a": 2.1}, "hole_density_of_states_mass_mₑ": 1.2, "effective_density_of_valence_states_at_300_K_per_cm3": 3.5e+19, "valence_top_at": "Γ", "distance_to_the_next_valence_band_eV": 0.0}, "structure": {"cell": {"a": 11.383, "b": 11.529, "c": 8.26}, "sites": [["Ba", "4a", 0, 0, 0], ["Ba", "4b", 0.25, 0.1984, 0.4372], ["Ge", "4b", 0.25, 0.2781, 0.9632], ["Te", "4b", 0.25, 0.0798, 0.8104], ["Te", "4b", 0.25, 0.4317, 0.7321], ["Te", "8c", 0.0583, 0.2922, 0.1345]], "relaxed_in": "r²SCAN+rVV10", "starting_structure": "a calculated one, made by putting other elements into a structure from the Materials Project or the Crystallography Open Database and relaxing it with the learned potential PET-OMat"}, "ground_state": {"method": "r²SCAN+rVV10", "program": "dft", "energy_above_hull_meV_per_atom": 37, "magnetic_order": "none"}, "run_times": {"this_property": ["r²SCAN+rVV10 single point with band energies, 6 runs (14 atoms, 48 k-points): from 20 s (bands at 24 k-points) to 98 s (bands at 320 k-points) on 16 vCPUs (AMD EPYC), summing to 6.8 min.", "BoltzTraP2, band interpolation and Boltzmann transport (14 atoms, 6 bands, 572 irreducible k-points): 10 s on 4 vCPUs (AMD EPYC).", "Together these used 1.8 vCPU-hours."]}}